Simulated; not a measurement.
{"formula": "MgIn2O4", "space_group": "Imma", "property": "electric field gradients and quadrupole couplings", "method": {"name": "r²SCAN", "program": "dft", "known_error": "In our tests on 74 crystals, 83 quadrupole couplings of various elements lay typically 10% from the measured ones, and within 25% four times in five, though small ones can be far off."}, "notes": ["The gradients are for atoms at rest. Vzz is the tensor's principal value of largest size. A coupling is the size of eQVzz/h, for the isotope's tabulated quadrupole moment Q (Stone, IAEA, INDC(NDS)-0833, 2021). A site's number counts its element's sites in the structure's order.", "Spin–orbit coupling is left out, which can move the gradients at and beside In. In our tests it moved some heavy elements' by next to nothing, and Bi's in Bi₂Se₃ by over half.", "The remaining notes are on the crystal's structure and ground state.", "The gap of an oxide of Zn, Cd, In or tetravalent Sn in r²SCAN is often half the real one."], "values": {"sites": {"Mg": {"Vzz_1e21_V_per_m2": -0.135, "asymmetry": 0.11, "isotope": "25Mg", "quadrupole_coupling_size_MHz": 0.652, "highest_NQR_line_MHz": 0.195}, "In1": {"Vzz_1e21_V_per_m2": -3.88, "asymmetry": 0.28, "Vzz_axis": "at 21° to its shortest bond (to O)", "isotope": "115In", "quadrupole_coupling_size_MHz": 72.3, "highest_NQR_line_MHz": 12.0}, "In2": {"Vzz_1e21_V_per_m2": -2.88, "asymmetry": 0.79, "Vzz_axis": "along b", "isotope": "115In", "quadrupole_coupling_size_MHz": 53.7, "highest_NQR_line_MHz": 8.49}, "O1": {"Vzz_1e21_V_per_m2": 6.5, "asymmetry": 0.62, "isotope": "17O", "quadrupole_coupling_size_MHz": 4.02, "highest_NQR_line_MHz": 1.13}, "O2": {"Vzz_1e21_V_per_m2": 5.09, "asymmetry": 0.67, "isotope": "17O", "quadrupole_coupling_size_MHz": 3.15, "highest_NQR_line_MHz": 0.879}}}, "structure": {"cell": {"a": 6.241, "b": 6.357, "c": 8.847}, "sites": [["Mg", "4c", 0.25, 0.25, 0.25], ["In", "4a", 0, 0, 0], ["In", "4e", 0, 0.25, 0.6308], ["O", "8h", 0, 0.0241, 0.2428], ["O", "8i", 0.2358, 0.25, 0.0119]], "relaxed_in": "r²SCAN", "starting_structure": "a calculated one from the Materials Project"}, "ground_state": {"method": "r²SCAN", "program": "dft", "energy_above_hull_meV_per_atom": 33, "magnetic_order": "none"}, "notes_on_the_results": {"notes": ["By Löwdin's projections, In1's p orbital along the axis of Vzz holds 0.44 electrons, and the two across it 0.40 each on average; In2's p orbital along the axis of Vzz holds 0.39 electrons, and the two across it 0.39 each on average. These counts move charge from anions to cations, so they compare only between sites with like neighbours, and to about 0.03 electron. In our tests an imbalance of under 0.2 electron followed the gradient poorly."]}, "run_times": {"this_property": ["r²SCAN single point with electric field gradients (14 atoms, 6×6×6 k-mesh): 11 s on 4 vCPUs (AMD EPYC).", "r²SCAN single point (14 atoms, 6×6×6 k-mesh): 15 s on 4 vCPUs (AMD EPYC).", "Together these used 1.7 vCPU-minutes."]}}